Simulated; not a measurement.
{"formula": "SmRhIn2", "space_group": "Cmcm", "property": "optical response and colour of a metal", "method": {"name": "r²SCAN", "program": "our DFT code", "known_error": "In our tests on 21 metals, its reflectance near 633 nm missed the measured one by 4 percentage points in the median, but by 19 to 28 in copper, TiN and AuAl₂, and in an earlier test by 38 in VN."}, "notes": ["The spectrum is that of independent particles, without local fields or spin–orbit coupling. The free electrons' damping isn't calculated, but taken as 0.1 eV. The transitions between bands are smeared by 0.1 eV, and their lifetimes, which would smooth peaks and dips, are left out.", "A reflectance is a flat surface's at normal incidence, and the colour is that of its mirror reflection in daylight. They and ε are means over polarisations. The film is free-standing and has that mean ε, and the sunlight is AM1.5G. The sphere is far smaller than the wavelength, and a value for a range is a mean over photon energy. The dip is the lowest clear local minimum from 390 to 750 nm, and its place is only rough.", "The 4f electrons of Sm are held in the core, so every transition from or to them is missing.", "The lowest plasmon is taken as the first energy at which ε₁ rises through zero with an ε₂ under 2, or under 5 if that zero is sharp. The strongest peak of energy loss can lie far higher. Over 8 eV ε₁ often grazes zero, so the plasmon can be many eV wide, and another zero could have counted. Its energy hasn't been tested against measurement.", "The remaining notes are on the crystal's structure and ground state.", "Sm is calculated as trivalent, with its 4f electrons held in the core, so their moment and levels are left out. Its PAW file is pslibrary's, regenerated with an added f projector that was set by agreement with VASP."], "values": {"unscreened_plasma_energy_of_free_electrons_eV": 4.1, "least_unscreened_plasma_energy_over_polarisations_eV": 3.81, "polarisation_of_plasmon_and_onset": "along c", "lowest_plasmon_eV": 12.52, "interband_onset_eV": null, "reflectance_percent": {"450 nm": 52, "550 nm": 48, "633 nm": 51, "650 nm": 52}, "permittivity_at_633_nm": {"ε1": 1.5, "ε2": 17}, "dip_in_reflectance": {"wavelength_nm": 570, "reflectance_percent": 48}, "interband_ε2": {"0.5 eV": 61, "0.75 eV": 35, "1 eV": 23, "1.25 eV": 20, "1.5 eV": 19, "2 eV": 17, "3 eV": 16, "5 eV": 8.3}, "colour_CIELAB": {"L*": 75, "a*": 2, "b*": -3, "C*": 3}, "sunlight_absorbed_by_an_opaque_piece_percent": 44, "daylight_through_a_10_nm_film_percent": 25, "width_of_hyperbolic_range_eV": 0.0, "absorption_of_a_small_sphere_in_water_um2_per_um3": {"400 to 700 nm": 15, "700 to 1350 nm": 6.5}, "mean_interband_ε2_from_800_to_2500_nm": 29}, "structure": {"cell": {"a": 4.433, "b": 10.182, "c": 7.839}, "sites": [["Sm", "4c", 0, 0.0674, 0.25], ["Rh", "4c", 0, 0.7868, 0.25], ["In", "8f", 0, 0.3546, 0.051]], "relaxed_in": "r²SCAN", "starting_structure": "a measured one from the Crystallography Open Database"}, "ground_state": {"method": "r²SCAN", "program": "our DFT code", "energy_above_hull_meV_per_atom": 0, "magnetic_order_without_4f_moments": "none"}, "notes_on_the_results": {"notes": ["The free electrons' plasma energy is 4.10 eV (4.0 along a, 3.8 along b and 4.4 along c). The plasmon is given for light polarised along c, where the crystal conducts best. That polarisation's ε₁ first rises through zero at 1.49 eV, but with an ε₂ of 15 that is too damped to count as a plasmon. The lowest zero that is sharp, or has little loss, is the plasmon at 12.52 eV.", "For light polarised along c, the ε₂ of the transitions between bands is already over 1 at 0.3 eV, the lowest energy that is looked at, so no onset is given. A clear window, in which it stays under 1 just above the plasmon, is looked for only where the plasmon lies under 5 eV.", "At 633 nm, by axis, ε is −4.6 + 13i along a, 6.8 + 26i along b and 2.2 + 13i along c. Depending on the polarisation, it reflects 55% along a, 55% along b and 44% along c, a contrast of 11 points.", "The absorption of a small sphere of it in water has no strong, clear peak between 0.5 and 5 eV, but rises to 62 μm² per μm³ by 5 eV. The sphere's plasmon needs ε₁ near −3.5 and a small ε₂.", "From 3.32 eV to 4.93 eV, ε₁ is negative for one polarisation and positive for another, and that is the widest of several such stretches. But to count as hyperbolic it has to be larger in size than ε₂ in both, and no such range is 0.05 eV wide. Within that stretch it comes nearest at 4.56 eV, where ε is 1.6 + 8.3i along a, −3.6 + 11i along b and −0.91 + 9.0i along c."]}, "run_times": {"this_property": ["Our DFT code, r²SCAN single point with independent-particle optics (8 atoms, 400 k-points, 71 empty bands): 22 min on 4 vCPUs (AMD EPYC)."]}}